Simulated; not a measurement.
{"formula": "Zn2SiO4", "space_group": "Pnma", "property": "electric field gradients and quadrupole couplings", "method": {"name": "r²SCAN", "program": "dft", "known_error": "In our tests on 74 crystals, 83 quadrupole couplings of various elements lay typically 10% from the measured ones, and within 25% four times in five, though small ones can be far off."}, "notes": ["The gradients are for atoms at rest. Vzz is the tensor's principal value of largest size. A coupling is the size of eQVzz/h, for the isotope's tabulated quadrupole moment Q (Stone, IAEA, INDC(NDS)-0833, 2021). A site's number counts its element's sites in the structure's order.", "The remaining notes are on the crystal's structure and ground state.", "The measured crystal that matches it was made under high pressure, and may be only metastable at normal pressure.", "A real form can lie above another if it is made at high pressure or temperature. DFT can also misrank two forms, as r²SCAN puts rutile above anatase, and hcp Co above bcc.", "The gap in r²SCAN is typically 20 to 30% too narrow, by our tests."], "caution": "Some of these results are doubtful; see the notes after them.", "structure": {"cell": {"a": 10.277, "b": 6.659, "c": 5.064}, "sites": [["Zn", "8d", 0.156, 0.0004, 0.1757], ["Si", "4c", 0.4079, 0.25, 0.1768], ["O", "4c", 0.0607, 0.25, 0.2384], ["O", "4c", 0.3877, 0.25, 0.8568], ["O", "8d", 0.1628, 0.5498, 0.7951]], "relaxed_in": "r²SCAN", "starting_structure": "a measured one from the Crystallography Open Database"}, "values": {"sites": {"Zn": {"Vzz_1e21_V_per_m2": 2.48, "asymmetry": 0.65, "Vzz_axis": "at 55° to its shortest bond (to O)", "isotope": "67Zn", "quadrupole_coupling_size_MHz": 7.32, "highest_NQR_line_MHz": 2.05}, "Si": {"Vzz_1e21_V_per_m2": -0.47, "asymmetry": 0.89}, "O1": {"Vzz_1e21_V_per_m2": -7.73, "asymmetry": 0.18, "isotope": "17O", "quadrupole_coupling_size_MHz": 4.78, "highest_NQR_line_MHz": 1.43}, "O2": {"Vzz_1e21_V_per_m2": -7.4, "asymmetry": 0.2, "isotope": "17O", "quadrupole_coupling_size_MHz": 4.58, "highest_NQR_line_MHz": 1.36}, "O3": {"Vzz_1e21_V_per_m2": -6.09, "asymmetry": 0.4, "isotope": "17O", "quadrupole_coupling_size_MHz": 3.77, "highest_NQR_line_MHz": 1.1}}}, "ground_state": {"method": "r²SCAN", "program": "dft", "energy_above_hull_meV_per_atom": 14, "magnetic_order": "none"}, "notes_on_the_results": {"notes": ["Where the asymmetry is near 1, Vzz's sign and axis say little.", "The remaining notes are on the crystal's structure and ground state.", "The crystal lies 14 meV per atom above another structure of this formula, a measured one (COD 9007627) in space group R-3."]}, "run_times": {"this_property": ["r²SCAN single point with electric field gradients (28 atoms, 108 k-points): 8 s on 16 vCPUs (AMD EPYC)."]}}